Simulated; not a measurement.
{"formula": "Al2Mo3O12", "space_group": "Pbcn", "property": "the electronic and static permittivities, Born charges and optical vibrations at Γ", "method": {"name": "the dielectric response, starting from the crystal as relaxed in RPBE", "program": "our DFT code", "run_in": "RPBE", "as_run": ["Our DFT code calculated the response to a field and the vibrations at Γ by perturbation theory in RPBE, for the relaxed crystal."], "by_quantity": ["birefringence: RPBE, of the electrons alone, at long wavelengths; in size", "refractive index: RPBE, of the electrons alone, at long wavelengths"], "in_general": "Perturbation theory gives the electronic permittivity and, except in most magnets, the Born charges. Where it can't take the ground state's functional, another stands in. Harmonic vibrations give the ions' part. Against measurements, r²SCAN's electronic permittivity was typically 5% off (HSE06's 2%), at worst 31% high or 66% low, and the top frequency 3%. Across 120 crystals, r²SCAN's static permittivity was typically 4% off below 20, and 21% above. Our DFT code gives the electrons' response and force constants. A repeat uses VASP. Our own scripts take slopes where runs give only forces or Berry phases, impose symmetry and sum rules, find the modes, and apply Gonze and Lee's formulas."}, "notes": ["Our DFT code calculated the response to a field and the vibrations at Γ by perturbation theory in RPBE, for the relaxed crystal."], "structure": {"cell": {"a": 12.938, "b": 9.225, "c": 9.306}, "sites": [["Al", "8d", 0.1176, 0.2503, 0.0324], ["Mo", "4c", 0, 0.5283, 0.25], ["Mo", "8d", 0.1445, 0.1085, 0.3867], ["O", "8d", 0.0244, 0.1847, 0.438], ["O", "8d", 0.07, 0.3602, 0.8708], ["O", "8d", 0.0886, 0.4165, 0.1546], ["O", "8d", 0.1404, 0.0822, 0.9142], ["O", "8d", 0.1626, 0.1448, 0.2004], ["O", "8d", 0.245, 0.1857, 0.4927]], "relaxed_in": "RPBE", "starting_structure": "a measured one from the Crystallography Open Database"}, "values": {"electronic_permittivity": 3.07, "static_permittivity": 7.3, "refractive_index": 1.752, "birefringence": 0.023, "lowest_optical_vibration_at_Γ_in_cm⁻¹": 48, "highest_vibration_at_Γ_without_the_longitudinal_shift_in_cm⁻¹": 988, "highest_vibration_at_Γ_with_the_longitudinal_shift_in_cm⁻¹": 989}, "notes_on_the_results": {"notes": ["Electronic permittivity ε∞, with the ions held: 3.03 along a, 3.11 along b and 3.07 along c, with a mean of 3.07. Well below the gap and above the vibrations, the mean gives a refractive index of 1.752, and the birefringence is 0.023.", "Born charges in e, as means over directions, with their range over an element's sites: Al +4.57, Mo +3.52 to +3.64, O −1.80 to −1.57.", "Static permittivity, with the ions free and the cell held: 7.13 along a, 7.49 along b and 7.37 along c, with a mean of 7.33. Of the 4.26 that the ions add to the mean, 0.77 comes from the vibration at 371 cm⁻¹ (kinetic energy 66% Al and 31% O), 0.54 from that at 343 cm⁻¹ (51% Al and 42% O) and 0.35 from that at 378 cm⁻¹ (49% O and 43% Al). The lowest vibration that adds 0.1 or more is at 324 cm⁻¹ (82% O and 15% Al), and adds 0.23. The polar vibrations' mean frequency, weighted by what each adds and taken over inverse squares, is 336 cm⁻¹. That leaves out those under 105 cm⁻¹, which together add only 0.10.", "Optical vibrations at Γ, without the longitudinal shift, run from 48 to 988 cm⁻¹, and number 201. The lowest one's kinetic energy is 91% O, and the highest one's 87% O and 13% Mo. With the field that a long polar wave brings, the highest frequency in any direction is 989 cm⁻¹."]}, "run_times": {"this_calculation": ["Our DFT code, RPBE DFPT Γ-point phonons, permittivity and Born charges with their ground state (68 atoms, 8 k-points, further k-points of its own for the field's response): 4.0 min on 16 vCPUs (AMD EPYC)."]}}